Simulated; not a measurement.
{"film": "amorphous In–Ga–Zn oxide (In:Ga:Zn = 1:1:4)", "defect": "one added H", "method": "Plane-wave PAW DFT in VASP 6.6.1, with the potentials In_d, Ga_d_GW, Zn, O and H, at 450 eV, in a periodic amorphous cell of about 72 metal atoms, made self-consistent at the one k-point (¼, ¼, ¼). Each run begins with a rough one in PBEsol, which in a charged cell gives a BRMIX warning, as it starts from neutral atoms. Every run is a single point at a structure that r²SCAN relaxed in our DFT code, in a cell that a learned potential had quenched. A defect's structure is a minimum from a search about one site. It needn't be the lowest there, nor its charge the stable one. The cell has one defect for about 100 O, and a uniform background cancels any charge. Its O are matched to the perfect film's by the least movement, which also names any vacant site, and a distance from the defect is from the nearest of that site and its H. r²SCAN and LAK are meta-GGAs, and HSE06 is a screened hybrid. A quadrupole coupling, as NMR sees it, is C_Q = eQV_zz/h, where V_zz is the largest principal value in size of the electric field gradient at the nucleus, with the atoms at rest and no spin. η is that tensor's asymmetry, from 0 to 1, and near 1 the sign of C_Q means little. Q is 2.85783 for ²H, −25.58 for ¹⁷O, 772 for ¹¹⁵In, 107 for ⁷¹Ga and 122 for ⁶⁷Zn, in mb (Pyykkö, Mol. Phys. 116, 1328, 2018), the last good to 8%. The cores are frozen, so their polarisation is left out. The atoms described are any H, any hydroxyl's O, the nearest metal to any H on metal and, where electrons are trapped, the nearby metal or pair of metals whose spheres gain most s electrons in r²SCAN. Beside an H, those must also match the metals that hold the electrons in our DFT code. If that leaves no O or no metal, the most changed one is added, which is that within 4 Å whose 1s level the defect moves most, up or down. In, Ga and Zn count as bonded to O within 2.65, 2.35 and 2.5 Å, and to H within 2.45, 2.2 and 2.25, and H to O within 1.3.", "film's_making": "The film is modelled by 6 cubic, periodic and stoichiometric cells of 156 atoms, with no surface and no hydrogen of their own. A learned potential cooled each from a melt, at 10 K/ps from 1,900 to 700 K, at no pressure. 2 more of this film's cells were dropped for beginning to crystallise. r²SCAN relaxed the cells to zero pressure, though a cube keeps a shear stress of about 1 GPa, and aged them: it put a vacancy (neutral, and +2) or a proton at each O, or a hydride beside each metal atom, relaxed, undid that and relaxed again, and kept any form that was over 0.04 eV lower with no O–O or metal–metal bond. A wider search can still find lower ones. A sputtered or ALD film isn't made so, and its structure may differ.", "known_errors": "Against PySCF's r²SCAN with all electrons in 11 small molecules, the gradients at In, Ga and Zn were on average 10 to 12% too small with the usual potentials, and 2 to 4% with semicore ones, which free the next s and p shells. With either they were about 4% too small at O, and 3% too large at H. In four cells of amorphous InGaZnO₄, semicore potentials raised In's by 10%, Ga's by 9% and Zn's by 4%. No value here is corrected for that. In five defects' cells with the usual potentials, a cutoff of 600 eV or four k-points moved an element's in r²SCAN by under 1% on average. No larger cell was tried, and no second code has repeated a film.", "lab_check": "Against seven measured couplings of Zn, Ga and O in crystalline oxides and hydroxides, r²SCAN's median miss was 20%, which misses our bar of 15%, LAK's 20% and HSE06's 18%. r²SCAN's were 20 to 26% too small at three Ga, 43% at the one Zn, and up to 17% too large at three O. With semicore potentials, which we tried afterwards, its median miss was 18%. We found none at In or H, or in a film.", "series": "Quadrupole couplings: added H atoms in amorphous In–Ga–Zn oxide (In:Ga:Zn = 1:1:4)", "cell": {"name": "cell 2, site 119", "atoms_with_no_defect": "In12 Ga12 Zn48 O84", "side_Å": 12.43, "film's_density_g/cm³": 5.7}, "charge": "−1", "hydrogen_is": "a hydroxyl", "atoms_within_4_Å_of_the_defect_or_described_below,_by_their_numbers_in_this_cell,_xyz_in_Å": "H 156: 0.00 0.00 0.00; O 119: 0.07 0.30 0.92; In 0: 1.42 -0.62 -1.81; O 126: -1.57 -0.90 -1.57; Zn 69: 1.49 -0.92 1.77; In 2: 0.40 2.40 0.83; Zn 51: -2.56 -0.35 -0.03; O 137: -0.25 2.43 -1.29; O 94: 0.98 -2.53 0.73; O 111: 2.52 2.27 0.59; O 114: -2.92 -0.09 1.84; Ga 13: -2.03 2.28 -1.67; O 79: 0.17 -0.53 3.44; O 154: -1.62 2.76 1.51; Zn 45: -1.65 -1.12 2.94; O 155: -3.28 1.38 -0.71; O 113: 3.38 -0.03 1.66; Zn 29: -1.75 -2.75 -2.11; O 124: 0.79 -0.68 -3.81; Zn 54: -2.70 -0.16 -2.92", "about_this_form": ["In r²SCAN this form's highest filled level lies over the conduction edge or within 0.3 eV of it, so in a larger cell the band may take its electrons.", "Its H is bonded as at charge +1, and metals nearby trap the two further electrons. Except in Ga-rich films with no In, such forms nearly always lie over their site's form at +1 in HSE06, even with the Fermi level at the conduction edge."], "nuclei": [{"nucleus": "²H of atom 156", "is": "a hydroxyl's H", "neighbours_(and_how_many_O_each_metal_has)": "nearest O at 0.971 and 2.39 Å; its O has Zn at 2.06 Å (5 O), In at 2.12 Å (6 O)", "C_Q_MHz": {"r²SCAN": 0.283, "LAK": 0.282, "HSE06": 0.284}, "η": {"r²SCAN": 0.03, "LAK": 0.03, "HSE06": 0.03}}, {"nucleus": "¹⁷O of atom 119", "is": "a hydroxyl's O", "neighbours_(and_how_many_O_each_metal_has)": "Zn at 2.06 Å (5 O), In at 2.12 Å (6 O); H at 0.971 Å", "from_the_defect_Å": 0.97, "in_the_perfect_film": "Zn at 2.08 Å (4 O), Zn at 2.12 Å (5 O), In at 2.15 Å (6 O), In at 2.18 Å (6 O)", "moved_from_there_Å": 0.54, "in_the_perfect_film_in_r²SCAN": {"C_Q_MHz": 2.11, "η": 0.98}, "C_Q_MHz": {"r²SCAN": -6.16, "LAK": -6.41, "HSE06": -6.16}, "η": {"r²SCAN": 0.6, "LAK": 0.54, "HSE06": 0.65}}, {"nucleus": "¹¹⁵In of atom 0", "is": "a metal with a share of the trapped electrons", "neighbours": "O at 2.10, 2.33 and 2.34 Å; nearest metal Zn at 3.21 Å", "from_the_defect_Å": 2.38, "in_the_perfect_film": "O at 2.18, 2.18, 2.18, 2.19, 2.37 and 2.38 Å; nearest metal Zn at 3.08 Å", "moved_from_there_Å": 0.77, "s_electrons_gained_in_r²SCAN": 0.35, "in_the_perfect_film_in_r²SCAN": {"C_Q_MHz": 235, "η": 0.25}, "C_Q_MHz": {"r²SCAN": -303, "LAK": -312, "HSE06": -320}, "η": {"r²SCAN": 0.65, "LAK": 0.62, "HSE06": 0.62}}], "other_atoms_within_4_Å": {"columns": "the atom (and its neighbours), its distance from the defect in Å, C_Q in MHz in the perfect film in r²SCAN, the same here in r²SCAN, LAK and HSE06, and η here in r²SCAN", "rows": ["O 126 (Zn3, was InZn3) 2.39 2.75 2.29 2.24 2.39 0.93", "Zn 69 (5 O) 2.49 -6.4 11.9 12.0 12.0 0.46", "In 2 (6 O) 2.57 256 254 252 265 0.57", "Zn 51 (4 O) 2.59 29.6 -28.3 -28.7 -30.0 0.62", "O 137 (InGaZn) 2.76 5.28 5.54 5.23 5.77 0.55", "O 94 (GaZn2, was InGaZn2) 2.81 3.12 4.75 4.50 4.89 0.69", "O 111 (In3Zn) 3.44 2.46 1.87 1.76 2.05 0.43", "O 114 (GaZn3, was GaZn2) 3.45 -2.66 -2.44 -2.32 -2.60 0.67", "Ga 13 (4 O) 3.48 16.1 16.7 16.9 -17.7 1.00", "O 79 (InZn3) 3.49 2.26 3.00 2.93 3.02 0.49", "O 154 (In2Ga) 3.54 4.18 4.28 3.93 4.54 0.76", "Zn 45 (4 O) 3.55 -6.8 10.7 11.0 11.1 0.57", "O 155 (GaZn2, was GaZn3) 3.63 -3.41 -4.18 -4.02 -4.29 0.62", "O 113 (In3Zn) 3.76 -2.47 -2.57 -2.43 -2.66 0.57", "Zn 29 (4 O) 3.88 15.6 16.9 17.2 17.4 0.56", "O 124 (InGaZn) 3.95 5.18 4.36 4.01 4.59 0.46", "Zn 54 (4 O, was 5 O) 3.98 -11.5 -11.6 -11.8 -12.4 0.30"]}, "run_times": ["r²SCAN ground state, with core levels and field gradients, in VASP, 2 runs (156 to 157 atoms): 633 to 669 s each on 16 vCPUs (AMD EPYC).", "LAK ground state, with core levels and field gradients, in VASP (157 atoms): 440 s on 16 vCPUs (AMD EPYC).", "HSE06 ground state, with core levels and field gradients, in VASP (157 atoms): 4,417 s on 16 vCPUs (Intel Xeon)."]}